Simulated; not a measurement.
{"formula": "Sr3ZnCoO6", "space_group": "C2/c", "property": "vacancy", "of": {"defect": "Co vacancy", "charge": 0}, "method": {"name": "r²SCAN+U (U = 2.3 eV on Co) supercell, relaxed in a fixed cell", "program": "dft", "known_error": ""}, "notes": ["Only the neutral defect was calculated, though in a crystal with a gap a charged one may cost less.", "The remaining notes are on the crystal's structure and ground state.", "The crystal's structure is within 0.1 Å of space group R-3c.", "In our tests on oxides, the gap in r²SCAN with a U missed measured ones by 0.5 eV on average, and was about as often too wide as too narrow.", "r²SCAN+U can choose the wrong magnetic order, or give one to a crystal that really has none.", "With a U, an order of the d orbitals can distort a crystal far more than it really does."], "caution": "The crystal's structure or ground state is in some doubt; see the notes after the results.", "structure": {"cell": {"a": 9.02, "b": 9.495, "c": 6.632, "beta": 93.65}, "sites": [["Sr", "4e", 0, 0.1143, 0.25], ["Sr", "8f", 0.1827, 0.4318, 0.3858], ["Zn", "4e", 0, 0.7476, 0.25], ["Co", "4c", 0.25, 0.25, 0], ["O", "8f", 0.0702, 0.3441, 0.0441], ["O", "8f", 0.1321, 0.0929, 0.9143], ["O", "8f", 0.2231, 0.3151, 0.7237]], "relaxed_in": "r²SCAN+U (U = 2.3 eV on Co)", "starting_structure": "a measured one from the Crystallography Open Database"}, "values": {"formation_energy_with_its_atom_put_in_its_element_eV": null, "element_as": null, "change_of_net_moment_muB": null}, "ground_state": {"method": "r²SCAN+U", "program": "dft", "energy_above_hull_meV_per_atom": 0, "magnetic_order": "antiferromagnetic", "kind_of_order_is_decided_in_this_method": false}, "notes_on_the_results": {"notes": ["Its energy isn't settled. It changes how the orbitals are filled over 5.1 Å away, so the supercell has left the crystal's state. In a supercell of 88 atoms that repeats every 10.8 Å, the calculation gave 7.05 eV for the vacancy, against Co's fitted energy. The cell's net moment changed by 1.00 μB. A lone vacancy's energy in this crystal may be very different, so nothing here counts as a value. A learned potential (PET-OMat) gave DFT its first guess. Two further starting structures for DFT had a new bond between two of the vacancy's anions. Those gave no clearly lower form.", "The remaining notes are on the crystal's structure and ground state.", "The crystal's relaxation began in space group R-3c with 22 atoms in the primitive cell, and didn't keep that symmetry.", "The magnetic order is undecided, since the lowest states are too close to rank with confidence."]}, "run_times": {"this_property": ["The learned potential PET-OMat, relaxations of a supercell with a vacancy (87 atoms, 1 defect position): 82 s on 16 vCPUs (AMD EPYC).", "r²SCAN+U relaxation in a fixed cell, 9 runs (4 k-points, spin-polarised): from 98 s (88 atoms, 5 steps) to 6.0 min (87 atoms, 15 steps) on 16 vCPUs (AMD EPYC), summing to 37 min.", "r²SCAN+U single point (22 atoms, 16 k-points, spin-polarised): 17 s on 4 vCPUs (AMD EPYC).", "r²SCAN+U single point, 3 runs (spin-polarised): from 17 s (22 atoms, 64 k-points) to 8.3 min (88 atoms, 16 k-points) on 16 vCPUs (AMD EPYC), summing to 11 min.", "Together these used 13 vCPU-hours.", "Its runs, timed or not, include those on the perfect crystal, but not any shared ones behind its element's energy."]}}